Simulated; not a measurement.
{"material": "monolayer WS₂ on Sn(101)", "family": "contacts to monolayer semiconductors", "design": {"channel": "WS2", "contact": "Sn", "face": "(101)"}, "system": "monolayer WS₂ on Sn(101)", "channel": "WS₂", "contact": "Sn", "contact_structure": "white tin", "contact_face": "(101)", "method": "One unstrained sheet on a slab of the contact, relaxed in r²SCAN+rVV10 by our DFT code, with 0.1 eV of Gaussian smearing, from a structure that the learned potential PET-MAD had chosen and relaxed. The free sheet's HSE06 band edges, with spin–orbit shifts from r²SCAN in VASP, are placed by the electrostatic potential at the sheet's innermost atoms. The values are the cells' weighted mean.", "check_against_measurements": {"summary": "Against published spectra of 18 monolayers on clean conductors (such as those of Bruix et al.), hole barriers were 0.20 eV off (root mean square, and 0.64 at worst), and the change from one channel to another 0.13 eV off, while three monolayer transistors' electron barriers (Xing et al. and Liu et al.) were 0.16 to 0.63 eV under the calculated ones. The change from one contact to another is much less sure: in those spectra it was 0.23 eV off, no better than predicting no change (0.20), and in devices, mostly of thicker flakes that were calculated as one sheet, it was 0.34 eV off against 0.42, a gain that rests on one laboratory's series, with only 5 of 14 large calculated changes measured at half their size or more. One more measured contact gave no result, as its relaxation didn't settle. A later comparison, with one spectrum each of MoSSe, WSSe, PtTe₂, phosphorene, arsenene and PbI₂ (such as that of Sakano et al.), was worse: their hole barriers were 0.38 eV off (0.73 for phosphorene), and a change of channel 0.41 eV, against 0.73 for predicting none. Beyond those, only the dichalcogenides of Mo and W, PtSe₂, InSe and GaSe were compared. The other properties, the metallic compounds and most of the other contacts weren't.", "properties": {"electron barrier": {"bar": "missed, with an error of 0.23 eV in a change of contact in spectra, against 0.20 for predicting no change, though it met the bar in devices and, over all the spectra, for a change of channel", "least_change_taken_as_resolved": "0.45 eV"}, "hole barrier": {"bar": "missed, with an error of 0.23 eV in a change of contact in spectra, against 0.20 for predicting no change, though it met the bar in devices and, over all the spectra, for a change of channel", "least_change_taken_as_resolved": "0.45 eV"}}, "failed": {"a barrier's change between two contacts, against spectra": "an error in a change of 0.23 eV, against a bar of 0.40 and 0.20 for predicting no change, though it beat that against devices"}}, "limits": "This is an ideal, clean and static contact to an undoped sheet, unlike a metal that is evaporated straight onto one. The free sheet's edges are moved rigidly, which leaves out the contact's screening of the gap and the mixing of their states. Barriers read from transistors can be far lower. Only pure Fe, Co and Ni have spin, and no charge density wave is looked for, though a contact's free top layer can relax into one. The sheet can shift one thin slab's work function by up to about 0.3 eV.", "definitions": "The electron barrier is the sheet's conduction edge less the Fermi level, and the hole barrier the Fermi level less its valence edge. The spacing is between the two facing planes of atoms. The work of separation parts the two without letting either relax.", "free_sheet": {"structure": "2H", "lattice_A": [3.17, 3.17], "ionisation_energy_eV": 5.89, "electron_affinity_eV": 3.823}, "values": {"electron_barrier_eV": 0.506, "hole_barrier_eV": 1.561, "work_function_of_slab_underside_eV": 4.118, "vacuum_level_change_on_adding_sheet_eV": 0.232, "rigid_work_of_separation_J_per_m2": 0.37, "spacing_between_outer_planes_A": 3.236}, "cells": [{"contact_thickness": "8 planes", "contact_strains": [0.0128, -0.0075], "area_A2": 156.6, "weight": 0.5, "values": {"electron_barrier_eV": 0.56, "hole_barrier_eV": 1.506, "work_function_of_slab_underside_eV": 4.173, "vacuum_level_change_on_adding_sheet_eV": 0.231, "rigid_work_of_separation_J_per_m2": 0.355, "spacing_between_outer_planes_A": 3.277}, "largest_force_eV_per_A": 0.014, "structure_from_learned_potential": {"cell_A": [[-9.509, 0.0, 0.0], [3.17, -16.469, 0.0], [0.0, 0.0, 28.888]], "symbols": ["W", "S", "S", "W", "S", "S", "W", "S", "S", "W", "S", "S", "W", "S", "S", "W", "S", "S", "W", "S", "S", "W", "S", "S", "W", "S", "S", "W", "S", "S", "W", "S", "S", "W", "S", "S", "W", "S", "S", "W", "S", "S", "W", "S", "S", "W", "S", "S", "W", "S", "S", "W", "S", "S", "Sn", "Sn", "Sn", "Sn", "Sn", "Sn", "Sn", "Sn", "Sn", "Sn", "Sn", "Sn", "Sn", "Sn", "Sn", "Sn", "Sn", "Sn", "Sn", "Sn", "Sn", "Sn", "Sn", "Sn", "Sn", "Sn", "Sn", "Sn", "Sn", "Sn", "Sn", "Sn", "Sn", "Sn", "Sn", "Sn", "Sn", "Sn", "Sn", "Sn", "Sn", "Sn", "Sn", "Sn", "Sn", "Sn", "Sn", "Sn", "Sn", "Sn", "Sn", "Sn", "Sn", "Sn", "Sn", "Sn", "Sn", "Sn", "Sn", "Sn", "Sn", "Sn", "Sn", "Sn"], "positions_A": [[-11.123, -29.876, 20.315], [-11.122, -28.036, 21.868], [-11.122, -28.052, 18.751], [-12.708, -27.124, 20.299], [-12.704, -25.296, 21.862], [-12.703, -25.295, 18.733], [-7.955, -29.872, 20.314], [-7.952, -28.037, 21.871], [-7.95, -28.05, 18.744], [-9.534, -27.129, 20.301], [-9.534, -25.296, 21.862], [-9.532, -25.297, 18.741], [-11.12, -24.382, 20.297], [-11.117, -22.557, 21.87], [-11.115, -22.546, 18.745], [-12.7, -21.636, 20.31], [-12.702, -19.812, 21.882], [-12.698, -19.804, 18.754], [-14.287, -18.893, 20.32], [-14.289, -17.064, 21.888], [-14.29, -17.066, 18.76], [-4.78, -29.872, 20.313], [-4.781, -28.037, 21.868], [-4.783, -28.049, 18.74], [-6.367, -27.129, 20.302], [-6.365, -25.296, 21.863], [-6.365, -25.301, 18.74], [-7.948, -24.379, 20.298], [-7.948, -22.555, 21.869], [-7.949, -22.545, 18.738], [-9.532, -21.637, 20.309], [-9.535, -19.811, 21.881], [-9.534, -19.801, 18.753], [-11.118, -18.891, 20.32], [-11.121, -17.062, 21.886], [-11.122, -17.06, 18.758], [-12.706, -16.148, 20.321], [-12.707, -14.314, 21.882], [-12.709, -14.321, 18.754], [-4.779, -24.385, 20.298], [-4.78, -22.556, 21.868], [-4.774, -22.546, 18.75], [-6.367, -21.635, 20.307], [-6.364, -19.812, 21.88], [-6.362, -19.799, 18.756], [-7.951, -18.893, 20.32], [-7.953, -17.064, 21.888], [-7.949, -17.063, 18.764], [-9.538, -16.15, 20.323], [-9.537, -14.313, 21.88], [-9.538, -14.324, 18.761], [-6.366, -16.15, 20.326], [-6.368, -14.313, 21.883], [-6.364, -14.328, 18.756], [-0.053, 0.149, 15.597], [-5.614, -1.896, 15.646], [-1.649, -3.954, 15.638], [-7.214, -6.013, 15.641], [-3.24, -8.053, 15.608], [0.73, -10.111, 15.601], [-4.822, -12.165, 15.651], [-0.832, -14.243, 15.619], [-4.317, -5.28, 15.263], [-0.353, -7.341, 15.222], [-5.883, -9.41, 15.26], [-1.92, -11.477, 15.289], [2.052, -13.537, 15.218], [-3.496, -15.589, 15.239], [-2.716, -1.19, 15.222], [-8.262, -3.251, 15.226], [-8.969, -1.399, 12.911], [-5.007, -3.457, 12.911], [-1.045, -5.516, 12.911], [-6.592, -7.575, 12.911], [-2.63, -9.634, 12.911], [1.332, -11.692, 12.911], [-4.215, -13.751, 12.911], [-0.253, -15.81, 12.911], [-3.684, -6.896, 12.602], [0.278, -8.954, 12.602], [-5.269, -11.013, 12.602], [-1.307, -13.072, 12.602], [2.655, -15.13, 12.602], [-6.061, -0.72, 12.602], [-2.099, -2.778, 12.602], [-7.646, -4.837, 12.602], [-8.429, -2.798, 10.032], [-4.468, -4.856, 10.032], [-0.506, -6.915, 10.032], [-6.052, -8.974, 10.032], [-2.09, -11.032, 10.032], [1.872, -13.091, 10.032], [-3.675, -15.15, 10.032], [-2.883, -0.739, 10.032], [-3.144, -8.295, 9.67], [0.818, -10.353, 9.67], [-4.729, -12.412, 9.67], [-0.767, -14.471, 9.67], [-9.484, -0.06, 9.67], [-5.522, -2.118, 9.67], [-1.56, -4.177, 9.67], [-7.106, -6.236, 9.67], [-7.89, -4.196, 7.38], [-3.928, -6.255, 7.38], [0.034, -8.314, 7.38], [-5.513, -10.372, 7.38], [-1.551, -12.431, 7.38], [2.411, -14.49, 7.38], [-6.305, -0.079, 7.38], [-2.343, -2.138, 7.38], [-2.605, -9.693, 7.0], [1.357, -11.752, 7.0], [-4.19, -13.811, 7.0], [-0.228, -15.869, 7.0], [-8.944, -1.459, 7.0], [-4.982, -3.517, 7.0], [-1.02, -5.576, 7.0], [-6.567, -7.635, 7.0]]}, "structure_after_dft": {"cell_A": [[-9.509, 0.0, 0.0], [3.17, -16.469, 0.0], [0.0, 0.0, 28.888]], "symbols": ["W", "S", "S", "W", "S", "S", "W", "S", "S", "W", "S", "S", "W", "S", "S", "W", "S", "S", "W", "S", "S", "W", "S", "S", "W", "S", "S", "W", "S", "S", "W", "S", "S", "W", "S", "S", "W", "S", "S", "W", "S", "S", "W", "S", "S", "W", "S", "S", "W", "S", "S", "W", "S", "S", "Sn", "Sn", "Sn", "Sn", "Sn", "Sn", "Sn", "Sn", "Sn", "Sn", "Sn", "Sn", "Sn", "Sn", "Sn", "Sn", "Sn", "Sn", "Sn", "Sn", "Sn", "Sn", "Sn", "Sn", "Sn", "Sn", "Sn", "Sn", "Sn", "Sn", "Sn", "Sn", "Sn", "Sn", "Sn", "Sn", "Sn", "Sn", "Sn", "Sn", "Sn", "Sn", "Sn", "Sn", "Sn", "Sn", "Sn", "Sn", "Sn", "Sn", "Sn", "Sn", "Sn", "Sn", "Sn", "Sn", "Sn", "Sn", "Sn", "Sn", "Sn", "Sn", "Sn", "Sn"], "positions_A": [[-11.116, -29.872, 20.375], [-11.119, -28.041, 21.94], [-11.114, -28.039, 18.819], [-12.703, -27.124, 20.372], [-12.703, -25.294, 21.935], [-12.703, -25.294, 18.804], [-7.948, -29.871, 20.372], [-7.945, -28.043, 21.94], [-7.947, -28.039, 18.811], [-9.53, -27.126, 20.381], [-9.534, -25.292, 21.939], [-9.531, -25.3, 18.813], [-11.118, -24.38, 20.371], [-11.118, -22.549, 21.932], [-11.122, -22.552, 18.804], [-12.705, -21.635, 20.372], [-12.705, -19.804, 21.931], [-12.704, -19.809, 18.799], [-14.288, -18.891, 20.365], [-14.286, -17.062, 21.928], [-14.289, -17.062, 18.796], [-4.775, -29.87, 20.373], [-4.777, -28.041, 21.936], [-4.777, -28.04, 18.802], [-6.362, -27.126, 20.374], [-6.365, -25.295, 21.937], [-6.366, -25.296, 18.811], [-7.95, -24.378, 20.374], [-7.952, -22.546, 21.931], [-7.951, -22.552, 18.797], [-9.536, -21.635, 20.364], [-9.536, -19.805, 21.928], [-9.539, -19.804, 18.798], [-11.121, -18.889, 20.366], [-11.121, -17.061, 21.93], [-11.118, -17.058, 18.8], [-12.703, -16.145, 20.364], [-12.701, -14.32, 21.933], [-12.703, -14.311, 18.8], [-4.78, -24.381, 20.373], [-4.783, -22.548, 21.934], [-4.781, -22.552, 18.812], [-6.369, -21.634, 20.368], [-6.366, -19.803, 21.929], [-6.366, -19.805, 18.8], [-7.952, -18.89, 20.365], [-7.948, -17.063, 21.932], [-7.95, -17.06, 18.802], [-9.533, -16.147, 20.371], [-9.531, -14.317, 21.935], [-9.53, -14.316, 18.811], [-6.363, -16.146, 20.368], [-6.362, -14.319, 21.936], [-6.36, -14.314, 18.806], [-0.071, 0.214, 15.516], [-5.608, -1.849, 15.543], [-1.63, -3.913, 15.539], [-7.187, -5.969, 15.528], [-3.234, -8.007, 15.52], [0.736, -10.082, 15.517], [-4.825, -12.159, 15.535], [-0.871, -14.195, 15.524], [-4.288, -5.262, 15.224], [-0.328, -7.332, 15.212], [-5.867, -9.411, 15.22], [-1.921, -11.451, 15.235], [2.025, -13.514, 15.213], [-3.509, -15.583, 15.214], [-2.704, -1.178, 15.211], [-8.246, -3.232, 15.209], [-8.969, -1.399, 12.832], [-5.007, -3.457, 12.832], [-1.045, -5.516, 12.832], [-6.592, -7.575, 12.832], [-2.63, -9.634, 12.832], [1.332, -11.692, 12.832], [-4.215, -13.751, 12.832], [-0.253, -15.81, 12.832], [-3.684, -6.896, 12.568], [0.278, -8.954, 12.568], [-5.269, -11.013, 12.568], [-1.307, -13.072, 12.568], [2.655, -15.13, 12.568], [-6.061, -0.72, 12.568], [-2.099, -2.778, 12.568], [-7.646, -4.837, 12.568], [-8.429, -2.798, 9.986], [-4.468, -4.856, 9.986], [-0.506, -6.915, 9.986], [-6.052, -8.974, 9.986], [-2.09, -11.032, 9.986], [1.872, -13.091, 9.986], [-3.675, -15.15, 9.986], [-2.883, -0.739, 9.986], [-3.144, -8.295, 9.645], [0.818, -10.353, 9.645], [-4.729, -12.412, 9.645], [-0.767, -14.471, 9.645], [-9.484, -0.06, 9.645], [-5.522, -2.118, 9.645], [-1.56, -4.177, 9.645], [-7.106, -6.236, 9.645], [-7.89, -4.196, 7.325], [-3.928, -6.255, 7.325], [0.034, -8.314, 7.325], [-5.513, -10.372, 7.325], [-1.551, -12.431, 7.325], [2.411, -14.49, 7.325], [-6.305, -0.079, 7.325], [-2.343, -2.138, 7.325], [-2.605, -9.693, 6.979], [1.357, -11.752, 6.979], [-4.19, -13.811, 6.979], [-0.228, -15.869, 6.979], [-8.944, -1.459, 6.979], [-4.982, -3.517, 6.979], [-1.02, -5.576, 6.979], [-6.567, -7.635, 6.979]]}}, {"contact_thickness": "10 planes", "contact_strains": [0.0128, -0.0075], "area_A2": 156.6, "weight": 0.5, "values": {"electron_barrier_eV": 0.451, "hole_barrier_eV": 1.616, "work_function_of_slab_underside_eV": 4.062, "vacuum_level_change_on_adding_sheet_eV": 0.234, "rigid_work_of_separation_J_per_m2": 0.386, "spacing_between_outer_planes_A": 3.196}, "largest_force_eV_per_A": 0.018, "structure_from_learned_potential": {"cell_A": [[-9.509, 0.0, 0.0], [3.17, -16.469, 0.0], [0.0, 0.0, 31.638]], "symbols": ["W", "S", "S", "W", "S", "S", "W", "S", "S", "W", "S", "S", "W", "S", "S", "W", "S", "S", "W", "S", "S", "W", "S", "S", "W", "S", "S", "W", "S", "S", "W", "S", "S", "W", "S", "S", "W", "S", "S", "W", "S", "S", "W", "S", "S", "W", "S", "S", "W", "S", "S", "W", "S", "S", "Sn", "Sn", "Sn", "Sn", "Sn", "Sn", "Sn", "Sn", "Sn", "Sn", "Sn", "Sn", "Sn", "Sn", "Sn", "Sn", "Sn", "Sn", "Sn", "Sn", "Sn", "Sn", "Sn", "Sn", "Sn", "Sn", "Sn", "Sn", "Sn", "Sn", "Sn", "Sn", "Sn", "Sn", "Sn", "Sn", "Sn", "Sn", "Sn", "Sn", "Sn", "Sn", "Sn", "Sn", "Sn", "Sn", "Sn", "Sn", "Sn", "Sn", "Sn", "Sn", "Sn", "Sn", "Sn", "Sn", "Sn", "Sn", "Sn", "Sn", "Sn", "Sn", "Sn", "Sn", "Sn", "Sn", "Sn", "Sn", "Sn", "Sn", "Sn", "Sn", "Sn", "Sn", "Sn", "Sn", "Sn", "Sn", "Sn", "Sn"], "positions_A": [[-9.418, -20.041, 23.04], [-9.412, -18.216, 24.61], [-9.41, -18.208, 21.484], [-10.993, -17.297, 23.047], [-10.997, -15.475, 24.623], [-10.991, -15.458, 21.497], [-6.242, -20.04, 23.039], [-6.241, -18.214, 24.607], [-6.246, -18.207, 21.476], [-7.827, -17.298, 23.048], [-7.828, -15.474, 24.622], [-7.827, -15.462, 21.494], [-9.412, -14.55, 23.064], [-9.414, -12.725, 24.634], [-9.416, -12.72, 21.503], [-10.999, -11.808, 23.072], [-11.002, -9.976, 24.637], [-11.005, -9.98, 21.506], [-12.587, -9.068, 23.073], [-12.587, -7.224, 24.621], [-12.587, -7.249, 21.501], [-3.074, -20.047, 23.038], [-3.076, -18.214, 24.603], [-3.068, -18.21, 21.489], [-4.663, -17.293, 23.04], [-4.66, -15.475, 24.618], [-4.659, -15.454, 21.491], [-6.244, -14.553, 23.06], [-6.249, -12.727, 24.634], [-6.242, -12.716, 21.51], [-7.834, -11.81, 23.069], [-7.832, -9.974, 24.631], [-7.84, -9.982, 21.514], [-9.423, -9.061, 23.068], [-9.418, -7.226, 24.623], [-9.416, -7.242, 21.494], [-10.999, -6.322, 23.051], [-10.999, -4.483, 24.606], [-10.998, -4.491, 21.489], [-3.074, -14.553, 23.062], [-3.074, -12.728, 24.636], [-3.076, -12.72, 21.511], [-4.661, -11.808, 23.078], [-4.665, -9.975, 24.638], [-4.657, -9.987, 21.51], [-6.244, -9.063, 23.064], [-6.246, -7.227, 24.619], [-6.247, -7.241, 21.49], [-7.833, -6.321, 23.053], [-7.83, -4.483, 24.608], [-7.828, -4.497, 21.483], [-4.663, -6.316, 23.048], [-4.661, -4.483, 24.606], [-4.66, -4.491, 21.475], [-0.043, 0.065, 18.543], [-5.608, -1.978, 18.538], [-1.607, -4.038, 18.481], [-7.145, -6.093, 18.431], [-3.205, -8.148, 18.512], [0.807, -10.25, 18.528], [-4.774, -12.325, 18.461], [-0.849, -14.351, 18.471], [-4.242, -5.415, 17.979], [-0.282, -7.513, 18.013], [-5.826, -9.568, 17.948], [-1.873, -11.586, 17.974], [2.066, -13.665, 17.957], [-3.483, -15.738, 17.96], [-2.69, -1.298, 18.016], [-8.225, -3.341, 17.967], [-8.969, -1.399, 15.772], [-5.007, -3.457, 15.772], [-1.045, -5.516, 15.772], [-6.592, -7.575, 15.772], [-2.63, -9.634, 15.772], [1.332, -11.692, 15.772], [-4.215, -13.751, 15.772], [-0.253, -15.81, 15.772], [-3.684, -6.896, 15.296], [0.278, -8.954, 15.296], [-5.269, -11.013, 15.296], [-1.307, -13.072, 15.296], [2.655, -15.13, 15.296], [-6.061, -0.72, 15.296], [-2.099, -2.778, 15.296], [-7.646, -4.837, 15.296], [-8.429, -2.798, 13.022], [-4.468, -4.856, 13.022], [-0.506, -6.915, 13.022], [-6.052, -8.974, 13.022], [-2.09, -11.032, 13.022], [1.872, -13.091, 13.022], [-3.675, -15.15, 13.022], [-2.883, -0.739, 13.022], [-3.144, -8.295, 12.442], [0.818, -10.353, 12.442], [-4.729, -12.412, 12.442], [-0.767, -14.471, 12.442], [-9.484, -0.06, 12.442], [-5.522, -2.118, 12.442], [-1.56, -4.177, 12.442], [-7.106, -6.236, 12.442], [-7.89, -4.196, 10.134], [-3.928, -6.255, 10.134], [0.034, -8.314, 10.134], [-5.513, -10.372, 10.134], [-1.551, -12.431, 10.134], [2.411, -14.49, 10.134], [-6.305, -0.079, 10.134], [-2.343, -2.138, 10.134], [-2.605, -9.693, 9.66], [1.357, -11.752, 9.66], [-4.19, -13.811, 9.66], [-0.228, -15.869, 9.66], [-8.944, -1.459, 9.66], [-4.982, -3.517, 9.66], [-1.02, -5.576, 9.66], [-6.567, -7.635, 9.66], [-7.35, -5.595, 7.458], [-3.388, -7.654, 7.458], [0.574, -9.712, 7.458], [-4.973, -11.771, 7.458], [-1.011, -13.83, 7.458], [2.951, -15.888, 7.458], [-5.766, -1.478, 7.458], [-1.804, -3.536, 7.458], [-2.065, -11.092, 7.0], [1.897, -13.151, 7.0], [-3.65, -15.21, 7.0], [-2.858, -0.799, 7.0], [-8.404, -2.857, 7.0], [-4.442, -4.916, 7.0], [-0.48, -6.975, 7.0], [-6.027, -9.033, 7.0]]}, "structure_after_dft": {"cell_A": [[-9.509, 0.0, 0.0], [3.17, -16.469, 0.0], [0.0, 0.0, 31.638]], "symbols": ["W", "S", "S", "W", "S", "S", "W", "S", "S", "W", "S", "S", "W", "S", "S", "W", "S", "S", "W", "S", "S", "W", "S", "S", "W", "S", "S", "W", "S", "S", "W", "S", "S", "W", "S", "S", "W", "S", "S", "W", "S", "S", "W", "S", "S", "W", "S", "S", "W", "S", "S", "W", "S", "S", "Sn", "Sn", "Sn", "Sn", "Sn", "Sn", "Sn", "Sn", "Sn", "Sn", "Sn", "Sn", "Sn", "Sn", "Sn", "Sn", "Sn", "Sn", "Sn", "Sn", "Sn", "Sn", "Sn", "Sn", "Sn", "Sn", "Sn", "Sn", "Sn", "Sn", "Sn", "Sn", "Sn", "Sn", "Sn", "Sn", "Sn", "Sn", "Sn", "Sn", "Sn", "Sn", "Sn", "Sn", "Sn", "Sn", "Sn", "Sn", "Sn", "Sn", "Sn", "Sn", "Sn", "Sn", "Sn", "Sn", "Sn", "Sn", "Sn", "Sn", "Sn", "Sn", "Sn", "Sn", "Sn", "Sn", "Sn", "Sn", "Sn", "Sn", "Sn", "Sn", "Sn", "Sn", "Sn", "Sn", "Sn", "Sn", "Sn", "Sn"], "positions_A": [[-9.415, -20.042, 23.052], [-9.414, -18.209, 24.613], [-9.416, -18.214, 21.484], [-10.999, -17.296, 23.05], [-11.0, -15.464, 24.61], [-11.0, -15.469, 21.48], [-6.244, -20.038, 23.052], [-6.247, -18.207, 24.611], [-6.247, -18.212, 21.476], [-7.831, -17.296, 23.044], [-7.832, -15.465, 24.607], [-7.834, -15.466, 21.476], [-9.418, -14.549, 23.044], [-9.417, -12.721, 24.609], [-9.415, -12.718, 21.476], [-10.999, -11.805, 23.043], [-10.999, -9.98, 24.613], [-10.999, -9.971, 21.479], [-12.582, -9.062, 23.052], [-12.584, -7.232, 24.617], [-12.581, -7.23, 21.494], [-3.075, -20.041, 23.05], [-3.079, -18.209, 24.612], [-3.076, -18.21, 21.49], [-4.665, -17.293, 23.046], [-4.663, -15.464, 24.608], [-4.663, -15.464, 21.478], [-6.248, -14.55, 23.043], [-6.246, -12.723, 24.611], [-6.246, -12.718, 21.482], [-7.83, -11.807, 23.049], [-7.828, -9.978, 24.615], [-7.829, -9.975, 21.491], [-9.414, -9.062, 23.053], [-9.411, -7.233, 24.62], [-9.412, -7.232, 21.49], [-10.995, -6.319, 23.058], [-10.998, -4.485, 24.617], [-10.997, -4.489, 21.495], [-3.076, -14.552, 23.045], [-3.074, -12.723, 24.608], [-3.077, -12.723, 21.477], [-4.66, -11.807, 23.048], [-4.658, -9.979, 24.615], [-4.656, -9.977, 21.483], [-6.24, -9.062, 23.053], [-6.242, -7.232, 24.615], [-6.243, -7.232, 21.482], [-7.827, -6.318, 23.054], [-7.829, -4.485, 24.615], [-7.83, -4.488, 21.487], [-4.66, -6.314, 23.051], [-4.661, -4.485, 24.615], [-4.659, -4.485, 21.482], [-0.036, 0.166, 18.304], [-5.592, -1.911, 18.285], [-1.657, -3.934, 18.27], [-7.186, -6.004, 18.272], [-3.22, -8.109, 18.305], [0.736, -10.153, 18.298], [-4.815, -12.192, 18.276], [-0.854, -14.242, 18.29], [-4.272, -5.369, 17.952], [-0.313, -7.41, 17.965], [-5.883, -9.456, 17.958], [-1.92, -11.505, 17.969], [2.057, -13.572, 17.964], [-3.476, -15.644, 17.95], [-2.692, -1.186, 17.985], [-8.256, -3.261, 17.975], [-8.969, -1.399, 15.719], [-5.007, -3.457, 15.719], [-1.045, -5.516, 15.719], [-6.592, -7.575, 15.719], [-2.63, -9.634, 15.719], [1.332, -11.692, 15.719], [-4.215, -13.751, 15.719], [-0.253, -15.81, 15.719], [-3.684, -6.896, 15.271], [0.278, -8.954, 15.271], [-5.269, -11.013, 15.271], [-1.307, -13.072, 15.271], [2.655, -15.13, 15.271], [-6.061, -0.72, 15.271], [-2.099, -2.778, 15.271], [-7.646, -4.837, 15.271], [-8.429, -2.798, 13.004], [-4.468, -4.856, 13.004], [-0.506, -6.915, 13.004], [-6.052, -8.974, 13.004], [-2.09, -11.032, 13.004], [1.872, -13.091, 13.004], [-3.675, -15.15, 13.004], [-2.883, -0.739, 13.004], [-3.144, -8.295, 12.471], [0.818, -10.353, 12.471], [-4.729, -12.412, 12.471], [-0.767, -14.471, 12.471], [-9.484, -0.06, 12.471], [-5.522, -2.118, 12.471], [-1.56, -4.177, 12.471], [-7.106, -6.236, 12.471], [-7.89, -4.196, 10.205], [-3.928, -6.255, 10.205], [0.034, -8.314, 10.205], [-5.513, -10.372, 10.205], [-1.551, -12.431, 10.205], [2.411, -14.49, 10.205], [-6.305, -0.079, 10.205], [-2.343, -2.138, 10.205], [-2.605, -9.693, 9.723], [1.357, -11.752, 9.723], [-4.19, -13.811, 9.723], [-0.228, -15.869, 9.723], [-8.944, -1.459, 9.723], [-4.982, -3.517, 9.723], [-1.02, -5.576, 9.723], [-6.567, -7.635, 9.723], [-7.35, -5.595, 7.542], [-3.388, -7.654, 7.542], [0.574, -9.712, 7.542], [-4.973, -11.771, 7.542], [-1.011, -13.83, 7.542], [2.951, -15.888, 7.542], [-5.766, -1.478, 7.542], [-1.804, -3.536, 7.542], [-2.065, -11.092, 7.134], [1.897, -13.151, 7.134], [-3.65, -15.21, 7.134], [-2.858, -0.799, 7.134], [-8.404, -2.857, 7.134], [-4.442, -4.916, 7.134], [-0.48, -6.975, 7.134], [-6.027, -9.033, 7.134]]}}], "run_times": ["starting structure from the learned potential PET-MAD, 2 runs (118 to 134 atoms): 43 to 46 s each on 16 vCPUs (Intel Xeon).", "r²SCAN+rVV10 relaxation in our DFT code, 2 runs (118 to 134 atoms): 1,052 to 1,492 s each on 60 vCPUs (Intel Xeon).", "r²SCAN+rVV10 single point in our DFT code, 2 runs (118 to 134 atoms): 125 to 296 s each on 60 vCPUs (AMD EPYC, Intel Xeon).", "r²SCAN+rVV10 single points on the whole and its two parts in our DFT code (118 atoms): 161 s on 60 vCPUs (AMD EPYC).", "r²SCAN+rVV10 single points on the whole and its two parts in our DFT code (134 atoms): 288 s on 60 vCPUs (AMD EPYC)."]}